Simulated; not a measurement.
{"formula": "Rb2Pt(CN)4", "space_group": "Imma", "property": "point defect", "of": {"defect": "Er on Pt's site"}, "method": {"name": "HSE06 supercell at one k-point, with the atoms held where r²SCAN left them after a search in PBEsol, and corrected for its size, with the 4f electrons of Er held in the core, as many as Er³⁺ has", "program": "VASP 6.6.1, with our DFT code for the band gap and the permittivities, and pydefect 0.10.1 for the correction", "known_error": "This sort of defect wasn't checked systematically, but donors' levels deeper than 0.1 eV were 0.3 eV from measured ones on average, and anion vacancies' 0.5 eV; any level at which the 4f shell of Er gains or loses an electron is missing, and so is any charge that needs one."}, "notes": ["Charges from +1 to −1 were calculated, in a supercell of 66 atoms whose images lie 11.2 Å apart. There, at one mean-value k-point, away from Γ, VASP relaxed nine defect structures with PBEsol, and then, with r²SCAN, the best at each charge that the defect held. A relaxation stops, often at its first step in the second functional, once it is predicted to gain under 4 meV more in the first or 8 meV in the second, and that gain is counted. One that runs out of steps may have up to 50 meV left. The size correction (after Kumagai and Oba) uses a static permittivity of 4.6 to 5.6 by axis.", "The remaining notes are on the crystal's structure and ground state.", "The gap in r²SCAN is typically 20 to 30% too narrow, by our tests.", "With spin–orbit coupling a gap in r²SCAN is usually too narrow, so it needn't be nearer the real one than the gap without."], "caution": "Some of these results are doubtful; see the notes after them.", "values": {"stable_charges": null, "transition_levels": null}, "structure": {"cell": {"a": 7.435, "b": 11.167, "c": 11.184}, "sites": [["Rb", "4a", 0, 0, 0], ["Rb", "4e", 0, 0.25, 0.7221], ["Pt", "4c", 0.25, 0.25, 0.25], ["C", "8g", 0.25, 0.0727, 0.25], ["C", "8i", 0.2373, 0.25, 0.0733], ["N", "8g", 0.25, 0.5315, 0.25], ["N", "8i", 0.2206, 0.25, 0.9699]], "relaxed_in": "r²SCAN", "starting_structure": "a measured one from the Crystallography Open Database"}, "ground_state": {"method": "r²SCAN", "program": "our DFT code", "energy_above_hull_meV_per_atom": 0, "magnetic_order": "none"}, "notes_on_the_results": {"notes": ["VASP then ran HSE06 on two of the defect's structures and on the perfect cell, with the atoms held. Those are the states that were stable in r²SCAN or might become so, and the hybrid hasn't tested any other charge. The valence-band top is the perfect cell's highest level, moved by r²SCAN's step from its k-point to the true top, and the gap of 3.5 eV is HSE06's by our DFT code. These values leave out spin–orbit coupling, which narrows the ground state's gap by 0.19 eV.", "Its levels in HSE06 aren't settled, since not every run finished soundly.", "Counting from the valence-band top, the study from r²SCAN's energies, in the same gap, has (+1/0) not settled.", "These further numbers aren't settled. HSE06 has only a state at a charge of +1, and so no level."]}, "run_times": {"this_property": ["Our DFT code, HSE06 single point with band energies (22 atoms, 3×3×3 k-mesh, bands at 1 k-point): 1.8 min on 16 vCPUs (AMD EPYC).", "Our DFT code, r²SCAN single point with band energies (22 atoms, 45 k-points, bands at 4 k-points): 14 s on 4 vCPUs (AMD EPYC).", "Our DFT code, r²SCAN DFPT Γ-point phonons, permittivity and Born charges with their ground state (22 atoms, 32 k-points, further k-points of its own for the field's response): 7 s on one H100 GPU.", "pydefect, finite-size charge corrections, 13 runs: 2 to 3 s each on 4 vCPUs (AMD EPYC), summing to 28 s.", "Its runs, timed or not, include those on the perfect crystal, and the semilocal search for the defect's structures."]}}